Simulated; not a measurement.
{"formula": "GeVO4", "space_group": "Cmmm", "property": "infrared spectrum", "method": {"name": "PBEsol+U (U = 2.4 eV on V), from the harmonic vibrations at Γ and the Born charges", "program": "dft", "known_error": "In our tests of r²SCAN on 200 measured infrared and Raman lines of 41 crystals, half of the frequencies were within 1.6% and nine in ten within 7%, soft ones worst, but no intensity was compared with a measurement; none of those tests was in PBEsol+U."}, "notes": ["By symmetry, the optical modes are 2Ag + 2B1g + B2g + B3g, seen in Raman spectra alone; and 3B1u + 3B2u + 3B3u, seen in infrared spectra alone.", "The lines are at their harmonic, transverse frequencies. Stability away from Γ wasn't calculated. Only some are described one by one, mostly the strongest. Intensities are areas, averaged over directions and for a mole of the formula as it's written. A relative one has the largest as 100, and is null where symmetry forbids the line. Brackets give the direction of the field that is absorbed. Only the main shares of the kinetic energy are given. A line with no motion named may still stretch bonds.", "The remaining notes are on the crystal's structure and ground state.", "r²SCAN+U can choose the wrong magnetic order, or give one to a crystal that really has none.", "A U can give moments to a compound with one d electron that really has none, as it does the metal SrVO₃, and VO₂, whose ions really pair."], "caution": "Some of these results are doubtful; see the notes after them.", "structure": {"cell": {"a": 6.27, "b": 6.276, "c": 2.913}, "sites": [["Ge", "2a", 0, 0, 0], ["V", "2c", 0.5, 0, 0.5], ["O", "4g", 0.2986, 0, 0], ["O", "4j", 0, 0.1958, 0.5]], "relaxed_in": "r²SCAN+U (U = 1 eV on V)", "starting_structure": "a calculated one from the Open Quantum Materials Database"}, "values": {"infrared_active_lines": 9, "strongest_line_cm-1": 399, "its_intensity_km_per_mol": 2927, "total_intensity_km_per_mol": 8858, "highest_polar_longitudinal_frequency_cm-1": 793, "lines": [{"frequency_cm-1": 154, "symmetry": "B1g", "relative_intensity": null, "raman_active": true, "kinetic_energy": "O 100%"}, {"frequency_cm-1": 172, "symmetry": "B2u (∥ b)", "relative_intensity": 87, "raman_active": false, "kinetic_energy": "O 66%, V 23%"}, {"frequency_cm-1": 177, "symmetry": "B1u (∥ c)", "relative_intensity": 4, "raman_active": false, "kinetic_energy": "V 55%, Ge 38%"}, {"frequency_cm-1": 323, "symmetry": "B3u (∥ a)", "relative_intensity": 29, "raman_active": false, "kinetic_energy": "O 69%, Ge 30%"}, {"frequency_cm-1": 399, "symmetry": "B1u (∥ c)", "relative_intensity": 100, "raman_active": false, "kinetic_energy": "O 66%, Ge 21%", "motion": "stretches Ge–O and V–O"}, {"frequency_cm-1": 517, "symmetry": "B2u (∥ b)", "relative_intensity": 44, "raman_active": false, "kinetic_energy": "O 96%", "motion": "stretches Ge–O and V–O"}, {"frequency_cm-1": 583, "symmetry": "B1u (∥ c)", "relative_intensity": 7, "raman_active": false, "kinetic_energy": "O 92%", "motion": "stretches V–O and Ge–O"}, {"frequency_cm-1": 666, "symmetry": "B3u (∥ a)", "relative_intensity": 29, "raman_active": false, "kinetic_energy": "O 81%, V 19%", "motion": "stretches V–O and Ge–O"}, {"frequency_cm-1": 800, "symmetry": "Ag", "relative_intensity": null, "raman_active": true, "kinetic_energy": "O 100%", "motion": "stretches Ge–O and V–O"}], "all_absorbing_lines_cm-1": [172, 177, 323, 391, 396, 399, 517, 583, 666], "their_relative_intensities": [87, 4, 29, 1, 1, 100, 44, 7, 29]}, "ground_state": {"method": "r²SCAN+U", "program": "dft", "energy_above_hull_meV_per_atom": 4, "magnetic_order": "antiferromagnetic"}, "notes_on_the_results": {"notes": ["Perturbation theory here doesn't take r²SCAN+U with spin, so the crystal was relaxed again in PBEsol+U, with a U of 2.4 eV on V. These results are for that crystal, and the structure that is given is the one from which it began. The new cell is 0.4% larger, and its gap on the k-mesh is 1.42 eV.", "The second strongest line, at 172 cm⁻¹, is 87% as strong as the strongest, so a small error could make them change places.", "The Born charges, as means over directions and each element's atoms, are 5.02 for Ge, 5.52 for V and −2.64 for O."]}, "run_times": {"this_property": ["PBEsol+U single point, 5 runs (12 atoms, spin-polarised): from 2 s (45 k-points, light settings) to 7 s (7×7×7 k-mesh) on 4 vCPUs (AMD EPYC), summing to 17 s.", "PBEsol+U search for the lowest filling of the orbitals, 2 runs (12 atoms, 3×3×3 k-mesh, spin-polarised, light settings): 1 to 6 s each on 4 vCPUs (AMD EPYC).", "PBEsol+U relaxation (12 atoms, 72 k-points, spin-polarised, 5 steps): 9 s on 4 vCPUs (AMD EPYC).", "PBEsol+U single point with band energies (12 atoms, 7×7×7 k-mesh, bands at 109 k-points, spin-polarised): 10 s on 16 vCPUs (AMD EPYC).", "PBEsol+U single point with band energies (12 atoms, 7×7×7 k-mesh, bands at 54 k-points, spin-polarised): 11 s on 4 vCPUs (AMD EPYC).", "PBEsol+U DFPT Γ-point phonons, permittivity and Born charges with their ground state (12 atoms, 192 k-points, 384-point k-mesh for the field's response in a reduced basis, spin-polarised): 4.7 min on 16 vCPUs (AMD EPYC).", "Together these used 81 vCPU-minutes."]}}